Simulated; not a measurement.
{"formula": "ThSi", "space_group": "Pnma", "property": "relaxed structure and ground state", "method": {"name": "optB88-vdW", "program": "VASP 6.6.1", "in_general": "The crystal is relaxed with density functional theory in VASP, a plane-wave PAW code, using optB88-vdW, a nonlocal van der Waals functional, with spin. DFT starts from a learned potential's guess (PET-MAD or PET-OMat) where that lies near the starting structure, and from the starting structure too where the guess goes far. A few collinear magnetic orders are tried wherever a moment survives, and the relaxation keeps the starting symmetry unless such an order lowers it. All this is at 0 K, for perfectly ordered crystals, without zero-point energy, spin–orbit coupling or a Hubbard U. VASP gives the energies, forces and stresses, and our own optimiser moves the atoms and the cell, with the stress corrected for the finite cutoff."}, "notes": ["Thorium has no stable isotope, so this crystal is radioactive."], "structure": {"cell": {"a": 7.959, "b": 4.174, "c": 5.91}, "sites": [["Th", "4c", 0.1805, 0.25, 0.1251], ["Si", "4c", 0.0396, 0.25, 0.633]], "relaxed_in": "optB88-vdW", "starting_structure": "a measured one from the Crystallography Open Database", "before_relaxation": {"space_group": "Pnma", "cell": {"a": 7.88, "b": 4.15, "c": 5.89}, "sites": [["Th", "4c", 0.18, 0.25, 0.13], ["Si", "4c", 0.03, 0.25, 0.61]]}}, "values": {"volume_Å3_per_atom": 24.54, "density_g_per_cm3": 8.8, "formation_energy_eV_per_atom": -0.649, "band_gap_eV": 0.0, "magnetic_order": "none"}, "measured": ["Measured at an unlisted temperature: a = 7.880 Å, b = 4.150 Å and c = 5.890 Å (Jacobson et al., Journal of the American Chemical Society 78, 4850, 1956; COD 4124657). The relaxed volume is 1.9% larger. In the measured cell, the relaxed fractional coordinates put every atom within 0.16 Å of its measured place. One Si atom's 2 nearest Si in the measured crystal lie at a mean of 2.49 Å, and in the relaxed one the same atoms lie at a mean of 2.69 Å. Either the calculation or the measurement may be at fault, since published coordinates are often much less sure than the cell."], "notes_on_the_results": {"notes": ["Relaxed ThSi: space group Pnma, 8 atoms in the primitive cell, 24.54 Å³ per atom, 8.80 g/cm³", "Neighbours: Th has 7 Si at 3.05 to 3.24 Å and 6 Th (4 at 3.78 and 2 at 3.85 Å). Si has 2 Si at 2.69 Å (102° apart) and 7 Th at 3.05 to 3.24 Å.", "Formation energy: −0.649 eV per atom, from fcc Th (space group Fm-3m) and Si (space group Fd-3m).", "Magnetism: no moments. No lower state came from starting with parallel spins.", "Band gap (optB88-vdW): none, so it is a metal. The density of states at the Fermi level, averaged over about 0.1 eV, is 0.62 per eV per atom."]}, "run_times": {"this_calculation": ["VASP, optB88-vdW single point, 4 runs (8 atoms): from 26 s (120 k-points, light settings) to 88 s (120 k-points, spin-polarised, light settings) on 16 vCPUs, summing to 3.5 min.", "The learned potential PET-OMat, finite-difference Hessian to precondition DFT's relaxation (8 atoms): 7 s on 4 vCPUs (Intel Xeon).", "VASP, optB88-vdW relaxation (8 atoms, 108 k-points, 5 steps): 3.9 min on 16 vCPUs (AMD EPYC).", "VASP, optB88-vdW single point with band energies (8 atoms, 240 k-points, bands at 135 k-points): 2.1 min on 16 vCPUs (Intel Xeon).", "Together these used 2.5 vCPU-hours."]}}